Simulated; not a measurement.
{"formula": "Cr5Rh6Sn", "space_group": "Immm", "property": "relaxed structure and formation energy", "method": {"name": "r²SCAN", "program": "dft", "known_error": "On magnetic metals in our tests, it missed measured formation enthalpies by 0.08 eV per atom and volumes by 2% on average. Its competing phases and elements may have used any of our builds. Put on one zero, their energies agreed within 0.13 meV per atom in nine of ten, but about one magnetic run in fifty ended in another state."}, "notes": ["A learned potential took the relaxation's first steps, and DFT finished it. No distortion of lower symmetry was looked for, except any that an order of spins or orbitals brings, so the crystal may be unstable against one.", "In our tests the cohesive energies of 22 transition metals missed by 0.4 eV per atom on average, and a compound carries its elements' errors in proportion.", "The states at the Fermi level are averaged over about 0.1 eV.", "A label such as Cr1 counts that element's sites, in the structure's order.", "Our list of phases has no other structure of this formula, so none was compared.", "r²SCAN puts the magnetic metals Cr, Fe and Co too low in energy beside many of their compounds, so one that has been made can seem unstable, most of all where that element is among its competing phases. In our tests, the formation energies of CoSb, Co₂P, Zr₂Co, HfCo₂, FeGe, FeSi and Cr₃Si lay about 0.1 to 0.2 eV per atom above measured ones, but those of Pt's alloys with Cr or Fe (CrPt₃, FePt, FePt₃ and Fe₃Pt) lay about as far below. r²SCAN puts grey tin, the reference for Sn, about 0.1 eV per atom too far below white tin, the metal (against the real difference in Mehl et al., arXiv:2010.07168). So a metal's formation energy can be about 0.1 eV too high for each Sn atom, as our fit to measured intermetallics also finds, with a wide scatter. That changes its energy above the hull only where elemental Sn is a competing phase.", "r²SCAN can give a metal moments that are too large, or that the real one lacks, and can choose the wrong order.", "r²SCAN's large moments on Cr made several metals' volumes over 5% too large in our tests."], "structure": {"cell": {"a": 3.92, "b": 7.322, "c": 11.811}, "sites": [["Cr", "2a", 0, 0, 0], ["Cr", "4i", 0, 0, 0.3237], ["Cr", "4j", 0.5, 0, 0.1657], ["Rh", "4h", 0, 0.256, 0.5], ["Rh", "8l", 0, 0.2474, 0.1683], ["Sn", "2d", 0.5, 0, 0.5]], "relaxed_in": "r²SCAN", "before_relaxation": {"source": "a calculated one from the Alexandria database", "space_group": "Immm", "cell": {"a": 3.863, "b": 7.439, "c": 11.719}, "sites": [["Cr", "2a", 0, 0, 0], ["Cr", "4i", 0, 0, 0.3173], ["Cr", "4j", 0.5, 0, 0.1671], ["Rh", "4h", 0, 0.2628, 0.5], ["Rh", "8l", 0, 0.246, 0.1695], ["Sn", "2d", 0.5, 0, 0.5]]}}, "values": {"formation_energy_eV_per_atom": -0.215, "energy_above_hull_meV_per_atom": 29, "cohesive_energy_eV_per_atom": 4.66, "band_gap_eV": 0.0, "states_at_fermi_level_per_eV_per_atom": 0.82, "unenhanced_sommerfeld_coefficient_mJ_per_K2_per_mol_of_atoms": 1.93, "density_g_per_cm3": 9.76, "volume_Å3_per_atom": 14.13, "magnetic_order": "antiferromagnetic", "kind_of_order_is_decided_in_this_method": true, "net_moment_μB_per_formula_unit": 0.0, "formation_energy_with_spin_orbit_eV_per_atom": -0.212, "band_gap_with_spin_orbit_eV": 0.0, "states_at_fermi_level_with_spin_orbit_per_eV_per_atom": 0.83, "dimensions_of_bonding": 3, "is_polar": false, "nearest_neighbours_Å": {"Cr–Rh": 2.58, "Rh–Sn": 2.71}, "neighbours": {"Cr1": "8 Rh (4 at 2.65 and 4 at 2.69 Å) and 4 Cr at 2.77 Å [cuboctahedron]", "Cr2": "8 Rh (2 at 2.58, 4 at 2.70 and 2 at 2.80 Å), 2 Cr at 2.71 Å and 2 Sn at 2.86 Å [cuboctahedron]", "Cr3": "8 Rh (2 at 2.65, 4 at 2.67 and 2 at 2.69 Å) and 4 Cr (2 at 2.71 and 2 at 2.77 Å) [cuboctahedron]", "Rh1": "6 Cr (4 at 2.65 and 2 at 2.80 Å), 2 Sn at 2.71 Å and 4 Rh at 2.79 Å [cuboctahedron]", "Rh2": "7 Cr at 2.58 to 2.70 Å, 1 Sn at 2.71 Å and 4 Rh (2 at 2.75 and 2 at 2.79 Å) [cuboctahedron]", "Sn": "8 Rh at 2.71 Å and 4 Cr at 2.86 Å [cuboctahedron]"}, "shortest_distances_of_other_pairs_Å": {"Sn–Sn": 3.92}, "lowest_mixture_of_other_formulas": [{"formula": "CrRh", "space_group": "Pmma", "share_of_atoms": 0.667, "formation_energy_eV_per_atom": -0.159, "structure_is_by_analogy": true}, {"formula": "Rh2CrSn", "space_group": "I4/mmm", "share_of_atoms": 0.333, "formation_energy_eV_per_atom": -0.414, "structure_is_from": "the Materials Project"}], "energy_above_that_mixture_meV_per_atom": 29}, "notes_on_the_results": {"notes": ["The values with spin–orbit coupling rest on a further run, with no atom moved and the spins started along c. All the others leave it out. The coupling's change in the states at the Fermi level is only rough, above all near a band's edge, since its tetrahedra aren't corrected for the bands' curvature.", "The hull is built from a list of measured and predicted phases of these elements, in the same method. Most of those were relaxed by a learned potential and then loosely by DFT, which in a few left the potential's cell as it was. Where a further search of such a phase's structure and magnetic order ended lower and lowers the hull, that result counts.", "The formation energy is relative to antiferromagnetic bcc Cr, fcc Rh and grey Sn."]}, "run_times": {"relaxation_and_ground_state": ["The learned potential PET-OMat, first guess at the structure, which DFT may not use (12 atoms): 8 s on 4 vCPUs (Intel Xeon).", "r²SCAN single point, 13 runs: from 22 s (12 atoms, 243 k-points, light settings) to 97 s (12 atoms, 243 k-points, spin-polarised, light settings) on 4 vCPUs (Intel Xeon), summing to 13 min.", "r²SCAN single point, 31 runs (spin-polarised): from 6 s (12 atoms, 300 k-points, light settings) to 93 s (24 atoms, 216 k-points, light settings) on 16 vCPUs, summing to 15 min.", "r²SCAN relaxation, 11 runs (spin-polarised): from 10 s (12 atoms, 240 k-points, 4 steps) to 5.0 min (24 atoms, 120 k-points, 13 steps) on 16 vCPUs, summing to 16 min.", "r²SCAN single point with band energies (24 atoms, 270 k-points, bands at 120 k-points, spin-polarised): 70 s on 16 vCPUs (Intel Xeon).", "r²SCAN single point with density of states (24 atoms, 64 k-points, 512-point k-mesh for the density of states, spin-polarised): 24 s on 16 vCPUs (AMD EPYC).", "r²SCAN+SOC single point with density of states (24 atoms, 64 k-points, 512-point k-mesh for the density of states): 5.3 min on 16 vCPUs (Intel Xeon).", "Together these used 11 vCPU-hours."]}}